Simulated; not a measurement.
{"formula": "SrMg2Au2Ge2", "space_group": "R-3m", "property": "band gap", "method": {"name": "HSE06, without phonons or spin–orbit coupling", "program": "dft", "known_error": "In our tests HSE06 closed several narrow gaps, of up to 0.3 eV, and an optical one of 0.75 eV. A zero can also be false where the real crystal has a lower symmetry."}, "values": {"band_gap_eV": 0.0, "band_gap_with_spin_orbit_eV": null}, "structure": {"cell": {"a": 4.41, "c": 27.236}, "sites": [["Sr", "3a", 0, 0, 0], ["Mg", "6c", 0, 0, 0.1339], ["Au", "6c", 0, 0, 0.2375], ["Ge", "6c", 0, 0, 0.411]], "relaxed_in": "r²SCAN", "starting_structure": "a calculated one from the Alexandria database"}, "ground_state": {"method": "r²SCAN", "program": "dft", "energy_above_hull_meV_per_atom": 34, "band_gap_eV": 0.0, "band_gap_with_spin_orbit_eV": 0.0, "magnetic_order": "none"}, "notes_on_the_results": {"notes": ["HSE06 with spin–orbit coupling wasn't run, since so plain a metal would have no gap with it either."]}, "run_times": {"this_property": ["HSE06 single point with band energies (7 atoms, 100 k-points, bands at 6 k-points): 25 s on 16 vCPUs (AMD EPYC)."]}}